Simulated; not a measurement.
{"formula": "TaRhPt2", "space_group": "Amm2", "property": "relaxed structure and formation energy", "method": {"name": "r²SCAN", "program": "dft", "known_error": "On alloys and other crystals with few anions or none in our tests, it missed measured formation enthalpies by 0.05 eV per atom and volumes by 1.5% on average. Its competing phases and elements may have used any of our builds. Put on one zero, their energies agreed within 0.13 meV per atom in nine of ten, but about one magnetic run in fifty ended in another state."}, "notes": ["A learned potential took the relaxation's first steps, and DFT finished it. No distortion of lower symmetry was looked for, except any that an order of spins or orbitals brings, so the crystal may be unstable against one.", "The values with spin–orbit coupling rest on a further run, with no atom moved. All the others leave it out.", "The hull is built from a list of measured and predicted phases of these elements, in the same method. Most of those were relaxed by a learned potential and then loosely by DFT, which in a few left the potential's cell as it was.", "In our tests the cohesive energies of 22 transition metals missed by 0.4 eV per atom on average, and a compound carries its elements' errors in proportion.", "The states at the Fermi level are averaged over about 0.1 eV.", "A label such as Ta1 counts that element's sites, in the structure's order.", "The formation energy is relative to bcc Ta, fcc Rh and fcc Pt."], "values": {"formation_energy_eV_per_atom": -0.732, "energy_above_hull_meV_per_atom": 19, "cohesive_energy_eV_per_atom": 6.92, "band_gap_eV": 0.0, "states_at_fermi_level_per_eV_per_atom": 0.31, "unenhanced_sommerfeld_coefficient_mJ_per_K2_per_mol_of_atoms": 0.73, "density_g_per_cm3": 18.43, "volume_Å3_per_atom": 15.18, "magnetic_order": "none", "formation_energy_with_spin_orbit_eV_per_atom": -0.725, "band_gap_with_spin_orbit_eV": 0.0, "states_at_fermi_level_with_spin_orbit_per_eV_per_atom": 0.28, "dimensions_of_bonding": 3, "is_polar": true, "nearest_neighbours_Å": {"Rh–Pt": 2.75, "Ta–Pt": 2.75}, "neighbours": {"Ta1": "8 Pt (4 at 2.76, 2 at 2.78 and 2 at 2.81 Å) and 4 Rh at 2.79 Å [anticuboctahedron]", "Ta2": "8 Pt at 2.75 to 2.83 Å and 4 Rh at 2.76 Å [anticuboctahedron]", "Rh": "6 Pt at 2.75 to 2.81 Å, 4 Ta (2 at 2.76 and 2 at 2.79 Å) and 2 Rh at 2.79 and 2.82 Å [anticuboctahedron]", "Pt1": "4 Ta (2 at 2.77 and 2 at 2.81 Å), 4 Rh (2 at 2.77 and 2 at 2.81 Å) and 4 Pt at 2.78 Å [anticuboctahedron]", "Pt2": "4 Rh at 2.75 Å, 4 Pt (2 at 2.77 and 2 at 2.81 Å) and 4 Ta (2 at 2.78 and 2 at 2.81 Å) [anticuboctahedron]", "Pt3": "4 Ta (1 at 2.75, 2 at 2.76 and 1 at 2.83 Å), 2 Rh at 2.76 Å and 6 Pt at 2.77 to 2.82 Å [anticuboctahedron]"}, "shortest_distances_of_other_pairs_Å": {"Ta–Ta": 3.89}, "lowest_mixture_of_other_formulas": [{"formula": "TaPt3", "space_group": "P2_1/m", "share_of_atoms": 0.5, "formation_energy_eV_per_atom": -0.769, "structure_is_from": "the Materials Project"}, {"formula": "TaRh2Pt", "space_group": "P4/mmm", "share_of_atoms": 0.5, "formation_energy_eV_per_atom": -0.722, "structure_is_from": "OQMD"}], "energy_above_that_mixture_meV_per_atom": 14}, "structure": {"cell": {"a": 4.487, "b": 5.615, "c": 9.64}, "sites": [["Ta", "2a", 0, 0, 0], ["Ta", "2b", 0.5, 0, 0.329], ["Rh", "4d", 0, 0.2487, 0.7498], ["Pt", "2a", 0, 0, 0.4973], ["Pt", "2b", 0.5, 0, 0.8305], ["Pt", "4e", 0.5, 0.2485, 0.0831]], "relaxed_in": "r²SCAN", "before_relaxation": {"source": "a guess, made by putting other elements into another crystal's structure, and relaxing or resizing it with learned potentials", "space_group": "Amm2", "cell": {"a": 4.526, "b": 5.589, "c": 9.626}, "sites": [["Ta", "2a", 0, 0, 0], ["Ta", "2b", 0.5, 0, 0.3291], ["Rh", "4d", 0, 0.249, 0.7497], ["Pt", "2a", 0, 0, 0.4977], ["Pt", "2b", 0.5, 0, 0.8324], ["Pt", "4e", 0.5, 0.249, 0.083]]}}, "notes_on_the_results": {"notes": ["The crystal lies 19 meV per atom above another structure of this formula, one from our own calculations in space group Cmcm. That structure has a formation energy of −0.750 eV per atom and 15.2 Å³ per atom, and is listed with 8 atoms in its primitive cell. On its own mesh of k-points, that structure's gap is zero in r²SCAN.", "The relaxed crystal is itself among the listed phases, one built by analogy with a form of TaCoNi₂.", "No lower state came from starting with parallel or opposed spins."]}, "run_times": {"relaxation_and_ground_state": ["The learned potential PET-MAD, first guess at the structure, which DFT may not use (8 atoms): 13 s on 4 vCPUs (AMD EPYC).", "r²SCAN single point, 7 runs (8 atoms): from 11 s (256 k-points, light settings) to 32 s (256 k-points, spin-polarised, light settings) on 4 vCPUs (AMD EPYC), summing to 2.5 min.", "r²SCAN single point, 4 runs (16 atoms, 128 k-points, spin-polarised, light settings): 19 to 23 s each on 16 vCPUs (AMD EPYC), summing to 84 s.", "r²SCAN relaxation (8 atoms, 336 k-points, 5 steps): 10 s on 16 vCPUs (AMD EPYC).", "r²SCAN single point with band energies (8 atoms, 360 k-points, bands at 311 k-points): 16 s on 16 vCPUs (AMD EPYC).", "r²SCAN single point with density of states (8 atoms, 150 k-points, 1,200-point k-mesh for the density of states): 26 s on 4 vCPUs (AMD EPYC).", "r²SCAN+SOC single point with density of states (8 atoms, 150 k-points, 1,200-point k-mesh for the density of states): 35 s on 16 vCPUs (AMD EPYC).", "Together these used 51 vCPU-minutes."]}}